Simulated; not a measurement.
{"formula": "RbPbSmBr6", "space_group": "P-31c", "property": "refractive index and optical absorption", "method": {"name": "r²SCAN+rVV10 by independent particles, moved to HSE06's gap, without excitons, local fields, phonons or spin–orbit coupling", "program": "our DFT code", "known_error": "We have no test with 4f electrons held in the core, and in our tests on 54 other crystals with direct gaps over 1.2 eV, it missed the refractive index measured below the gap by 3% on average."}, "notes": ["The 4f electrons of Sm are held in the core, so every transition from or to them is missing, and the real crystal can absorb light below these onsets.", "The onsets share the error of HSE06's gap. In our tests on ten halides of Tl or Pb, HSE06 without spin–orbit coupling missed the measured gap by 0.3 eV on average, either way.", "In our tests on five halides of Tl or Pb, HSE06's gap with the coupling was 0.4 to 1.0 eV narrower than the measured one.", "Coordinates of k are in the reciprocal axes of the conventional cell.", "The remaining notes are on the crystal's structure and ground state.", "Sm is calculated as trivalent, with its 4f electrons held in the core, so their moment and levels are left out. Its PAW file is pslibrary's, regenerated with an added f projector that was set by agreement with VASP.", "Sm's empty 4f level may really lie below the conduction band, and narrow the gap.", "The gap in r²SCAN+rVV10 is usually too narrow, unless a real 4f level lies inside it.", "With spin–orbit coupling a gap in r²SCAN+rVV10 is usually too narrow, so it needn't be nearer the real one than the gap without.", "The ground state's values with spin–orbit coupling are our DFT code's without it, plus the changes that VASP finds in r²SCAN, since our DFT code can't add it with our PAW files that hold 4f electrons in the core."], "caution": "Some of these results are doubtful; see the notes after them.", "values": {"refractive_index_at_long_wavelengths": 1.86, "electronic_permittivity": 3.45, "refractive_index_at_589_nm": 1.91, "refractive_index_at_589_nm_by_polarisation": {"across c": 1.93, "along c": 1.88}, "birefringence_at_long_wavelengths": 0.04, "birefringence_at_589_nm": 0.048, "abbe_number": 21, "onset_of_direct_absorption_at_1_per_μm_eV": 5.02, "onset_above_band_gap_eV": 0.02, "onset_of_direct_absorption_at_10_per_μm_eV": 5.02, "direct_absorption_at_589_nm_per_μm": 0, "efficiency_of_an_ideal_solar_cell_0.5_μm_thick_by_direct_absorption_percent": 0.0}, "structure": {"cell": {"a": 7.659, "c": 13.885}, "sites": [["Rb", "2b", 0, 0, 0], ["Pb", "2c", "1/3", "2/3", 0.25], ["Sm", "2d", "2/3", "1/3", 0.25], ["Br", "12i", 0.0161, 0.3809, 0.6298]], "relaxed_in": "r²SCAN+rVV10", "starting_structure": "a calculated one from the Alexandria database"}, "ground_state": {"method": "r²SCAN+rVV10", "program": "our DFT code", "energy_above_hull_meV_per_atom": 50, "magnetic_order_without_4f_moments": "none"}, "notes_on_the_results": {"notes": ["Every transition is moved up by 0.57 eV, which makes the least direct gap 5.02 eV, as in HSE06. That is also its band gap, to within 0.02 eV.", "The transition across r²SCAN+rVV10's least direct gap, at a point near k = (0.3, 0.3, 0.18), is allowed: its Kane energy 2|p|²/m is 1.91 eV, as a mean over polarisations (2.8 across c and 0.06 along c). Several states lie at each end, and the Kane energy is summed over those at one end.", "Up to 12 eV, the mean ε₂, smoothed by 0.1 eV, has peaks of 5.0 at 5.1 eV, 6.8 at 6.4 eV and 3.8 at 8.1 eV.", "Spin–orbit coupling, which is left out, narrows the least direct gap by an estimated 0.75 eV, and may move the onsets by as much.", "The remaining notes are on the crystal's structure and ground state.", "The ground state's band edges weren't searched for again with spin–orbit coupling, so its gap with that may be too wide."]}, "run_times": {"this_property": ["Our DFT code, HSE06 single point with band energies (18 atoms, 12 k-points, bands at 5 k-points): 5.0 min on 16 vCPUs (Intel Xeon).", "Our DFT code, r²SCAN+rVV10 single point with independent-particle optics (18 atoms, 32 k-points, 204 bands, k·p interpolation between the k-points): 1.8 min on 4 vCPUs (Intel Xeon).", "Our DFT code, r²SCAN+rVV10 single point with independent-particle optics (18 atoms, 32 k-points, 1 k-point for the optics, 64 empty bands): 57 s on 4 vCPUs (Intel Xeon).", "Together these used 91 vCPU-minutes."]}}